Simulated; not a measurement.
{"formula": "CeSBr3", "space_group": "C2/m", "property": "relaxed structure and formation energy", "method": {"name": "r²SCAN+U (U = 1 eV on Ce)", "program": "dft", "known_error": "On oxides and halides of Ce and uranium in our tests, it missed measured formation enthalpies by 0.04 eV per atom on average."}, "notes": ["A learned potential took the relaxation's first steps, and DFT finished it. No distortion of lower symmetry was looked for, except any that an order of spins or orbitals brings, so the crystal may be unstable against one.", "The hull is built from a list of measured and predicted phases of these elements, in the same method. Most of those were relaxed by a learned potential and then loosely by DFT, which in a few left the potential's cell as it was.", "The energies of the metals with a U, and of O₂, F₂ and Cl₂, each have a shift that is fitted to measured formation enthalpies.", "The states at the Fermi level are averaged over about 0.1 eV.", "A label such as Br1 counts that element's sites, in the structure's order.", "Our list of phases has no other structure of this formula, so none was compared.", "The electrons with a U may settle in several states, and this is the lowest that a search found in this cell. The moment on Ce is the spin alone, without the orbital moment, which opposes the spin and is usually larger.", "r²SCAN+U can choose the wrong magnetic order, or give one to a crystal that really has none."], "caution": "Some of these results are doubtful; see the notes after them.", "structure": {"cell": {"a": 11.255, "b": 9.029, "c": 7.348, "beta": 123.83}, "sites": [["Ce", "4i", 0.2314, 0, 0.0944], ["S", "4i", 0.452, 0, 0.5795], ["Br", "4i", 0.0528, 0, 0.2824], ["Br", "8j", 0.2105, 0.3099, 0.1835]], "relaxed_in": "r²SCAN+U (U = 1 eV on Ce)", "before_relaxation": {"source": "a calculated one from the Alexandria database", "space_group": "C2/m", "cell": {"a": 11.553, "b": 8.976, "c": 7.74, "beta": 127.85}, "sites": [["Ce", "4i", 0.2351, 0, 0.1011], ["S", "4i", 0.4519, 0, 0.5736], ["Br", "4i", 0.0637, 0, 0.2774], ["Br", "8j", 0.2133, 0.3122, 0.1698]]}}, "values": {"formation_energy_eV_per_atom": -1.632, "energy_above_hull_meV_per_atom": 165, "band_gap_eV": 0.0, "states_at_fermi_level_per_eV_per_atom": 0.83, "unenhanced_sommerfeld_coefficient_mJ_per_K2_per_mol_of_atoms": 1.96, "density_g_per_cm3": 4.41, "volume_Å3_per_atom": 31.01, "magnetic_order": "ferromagnetic", "kind_of_order_is_decided_in_this_method": false, "net_moment_μB_per_formula_unit": 1.0, "dimensions_of_bonding": 3, "is_polar": false, "nearest_neighbours_Å": {"S–S": 1.98, "Ce–Br": 2.83}, "neighbours": {"Ce": "6 Br (1 at 2.83, 2 at 2.91 and 3 at 3.01 Å) and 2 S at 2.99 and 3.00 Å", "S": "1 S at 1.98 Å and 2 Ce at 2.99 and 3.00 Å", "Br1": "2 Ce at 2.83 and 3.01 Å (103° apart)", "Br2": "2 Ce at 2.91 and 3.01 Å (109° apart)"}, "lowest_mixture_of_other_formulas": [{"formula": "CeBr3", "space_group": "P6_3/m", "share_of_atoms": 0.8, "formation_energy_eV_per_atom": -2.246, "structure_is_from": "the Materials Project"}, {"formula": "S", "share_of_atoms": 0.2}], "energy_above_that_mixture_meV_per_atom": 165}, "notes_on_the_results": {"notes": ["Through its 2 S and 6 Br, Ce shares edges with 4 Ce.", "The formation energy is relative to Ce's fitted energy, orthorhombic S₈ and solid Br₂.", "The magnetic order is undecided, since the lowest states are too close to rank with confidence.", "Occupations of the f shells' natural orbitals, out of 1 for each spin, with U = 1 eV on Ce: Ce, majority 0.63, 0.06 × 2, 0.05, 0.03, 0.02, 0.01 and minority 0.05, 0.04, 0.03 × 2, 0.02, 0.01 × 2.", "The crystal comes out as a metal with its U, which suits insulators: a U favours moments, and an order of charges or orbitals that would open a gap can be missed."]}, "run_times": {"relaxation_and_ground_state": ["The learned potential PET-MAD, first guess at the structure, which DFT may not use (10 atoms): 9 s on 4 vCPUs (AMD EPYC).", "r²SCAN+U single point, 10 runs (10 atoms): from 35 s (18 k-points, spin-polarised, light settings) to 6.8 min (60 k-points, spin-polarised, light settings) on 4 vCPUs (Intel Xeon), summing to 18 min.", "r²SCAN+U single point, 14 runs (spin-polarised): from 46 s (20 atoms, 32 k-points, light settings) to 18 min (40 atoms, 16 k-points, light settings) on 16 vCPUs (Intel Xeon), summing to 43 min.", "r²SCAN+U single point (40 atoms, 96 k-points, spin-polarised): 79 min on 32 vCPUs (Intel Xeon).", "r²SCAN+U search for the lowest filling of the orbitals, 2 runs (10 atoms, 2×2×2 k-mesh, spin-polarised, light settings): 32 to 93 s each on 4 vCPUs (Intel Xeon).", "r²SCAN+U relaxation, 4 runs (spin-polarised, 6 steps): from 4.9 min (10 atoms, 294 k-points) to 24 min (20 atoms, 192 k-points) on 16 vCPUs (Intel Xeon), summing to 43 min.", "r²SCAN+U single point, with its SCF unconverged (40 atoms, 96 k-points, spin-polarised): 13 min on 32 vCPUs (Intel Xeon).", "r²SCAN+U relaxation, with its SCF unconverged, 2 runs (40 atoms, 96 k-points, spin-polarised): 16 min and 4.1 h (5 steps) on 32 vCPUs (Intel Xeon).", "r²SCAN+U relaxation, out of memory (40 atoms, 96 k-points, spin-polarised): 5 s on 32 vCPUs (Intel Xeon).", "r²SCAN+U single point with band energies, 3 runs (10 atoms, 384 k-points, spin-polarised): from 1.9 min (bands at 30 k-points) to 11 min (bands at 42 k-points) on 16 vCPUs (Intel Xeon), summing to 15 min.", "Together these used 219 vCPU-hours."]}}